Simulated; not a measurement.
{"material": "amorphous In₂O₃", "defect": "Hf in place of In", "method": "These results are calculated by density functional theory, in the hybrid HSE06 unless a key names another functional. The film is modelled by 6 periodic cells, with no surface, which were chosen from 8 for a low energy and a wide gap. First the learned potential PET-MAD-S 1.6 quenched them from the melt at about 60 K/ps, with springs to keep hot anions from pairing. r²SCAN then aged each by keeping whichever of over 100 local disturbances lowered it, and r²SCAN+rVV10 relaxed it to zero stress. Plain r²SCAN then relaxed its atoms once more. Each site is a random In atom of a cell. The film only relaxes about the defect, and isn't melted or annealed with it, so an impurity that was there during growth may be bonded otherwise. Our plane-wave PAW DFT code relaxed each charge at fixed volume and spin, first in r²SCAN (500 eV) from distorted starts and from the neighbouring charges' structures, and then in HSE06 (450 eV) from the best of those, at the k-point (¼, ¼, ¼), with Γ too for the band edges. Spin–orbit coupling and zero-point motion are left out. Charged cells have Kumagai and Oba's correction, and vertical levels that of Gake et al., both in our own code, with the film's dielectric constants from perturbation theory in r²SCAN, at Γ in one to three of its cells.", "known_error": "In our tests, mostly on vacancies, H and main-group guests in oxides and nitrides, a site's thermodynamic level in HSE06 moved by 0.05 eV in VASP at the same structures (root mean square), by 0.2 in a cell four times as large, and by 0.2 with 60% more starts, which moved a mean of six sites by 0.1. Most hardly moved, and a few by 1 eV or more. Those starts moved HSE06's vertical levels by 0.4 eV, and formation energies in both HSE06 and r²SCAN by 0.2, apart from two sites in Si₃N₄. Where we compared them, HSE06's gaps of such cells lay from about 1.5 eV under measured ones (SiO₂ and AlN) to about 1 over (Nb₂O₅), so whether a level near an edge is in a real film's gap isn't settled.", "check_against_measurements": "In HSE06, eleven vertical levels in amorphous oxides were 0.9 eV from measured absorption, photoemission and detrapping energies (root mean square), which misses our bar of 0.6, though an absorption also has the attraction that these leave out. The error in a change was 1.2 eV, against 2.1 for predicting none. HSE06's thermodynamic levels in two silicate glasses failed against redox potentials in melts: under 80% of pairs were in order, and changes were worse than predicting none. A melt compensates each charge and these cells don't, and the errors follow the defect's charge, by about 1 eV for each unit.", "definitions": "A level is the Fermi level at which two relaxed charges are equal in energy, whatever barrier lies between them. A vertical level keeps the atoms of its first charge, and has no attraction between electron and hole. Each method's edges are its own highest filled and lowest empty levels of the same cell with nothing added. They can be tail states, and they and the film's own traps can lie on the miscoordinated atoms that a fast quench leaves. U is the level at which a charge gains an electron less that at which it loses one. It is given only at sites where every carrier is on or beside the defect, and the spin on the Hf changes in both steps with no bond between anions made or broken, so its mean needn't be the difference of the mean levels. A carrier counts as spread if under about half of it lies in a sphere of 15 atoms' volume. So small a cell can't hold a shallow, hydrogen-like state. A state with no unpaired electron is spin-restricted. Each method has its own state of each charge, which is the lowest that it found, except that one with a spread carrier has to be 0.7 eV lower to count, and one with a carrier trapped elsewhere 0.5 eV. Charges that weren't tried can be lower, as the film itself can trap further carriers. A bond is any contact within 0.45 Å of the covalent radii's sum that no third atom bridges at over 80°. Formation energies have the Fermi level at the method's own valence edge, and exchange atoms with hcp Hf and tetragonal In. They leave out what the glass itself gained, where undoing the defect shows a gain. If the Hf held all the change, its formal valence would be the charge plus 3. An atom's spin or share is that in its Voronoi cell.", "charges_tried": ["+1", "0", "−1"], "site": "6 of 6", "place_angstrom": [6.17, 4.48, 4.5], "bonds_of_the_In_that_was_there_in_r2scan": "O at 2.07, O at 2.07, O at 2.15, O at 2.19, O at 2.20 Å", "the_host_cells_atoms_by_number_of_bonds_in_r2scan": {"In": {"4": 2, "5": 14, "6": 26}, "O": {"3": 18, "4": 45}}, "structure_before_relaxing_made_from_the_r2scan_host": {"lattice_angstrom": [[11.259, -0.035, -0.654], [-0.027, 11.028, 0.091], [-0.638, 0.089, 11.024]], "positions_angstrom": {"In1": [0.72, 10.88, 9.2], "In2": [7.15, 8.45, 10.65], "In3": [4.49, 6.58, 10.65], "In4": [0.12, 1.04, 3.7], "In5": [6.63, -0.08, 4.91], "In6": [7.61, 6.42, 7.94], "In7": [10.41, 7.83, 2.29], "In8": [1.18, 4.99, 9.66], "In9": [8.27, 10.17, 2.39], "In10": [10.81, 8.02, 9.07], "In11": [3.63, 9.6, 10.62], "In12": [7.71, 7.74, 4.87], "In13": [8.23, 2.53, 2.06], "In14": [1.79, 7.67, 4.61], "In15": [1.99, 6.27, 1.59], "In16": [2.97, 4.67, 5.1], "In17": [6.49, 0.82, 10.46], "In18": [0.87, 2.53, 6.79], "In19": [9.32, 2.75, 8.66], "In20": [5.06, 8.12, 2.64], "In21": [4.71, 7.29, 5.83], "In22": [-0.7, 5.95, 6.53], "In23": [1.87, 10.05, 2.02], "In24": [1.62, 2.41, 0.79], "In25": [3.01, 10.61, 6.04], "In26": [4.08, 4.63, 8.11], "In27": [4.63, 3.55, 1.15], "In28": [5.5, 9.62, 8.06], "In29": [9.04, 2.07, 5.19], "In30": [2.17, 7.76, 7.84], "In31": [10.31, 10.77, -0.1], "In32": [6.56, 4.09, 10.12], "In33": [7.63, 5.96, 1.83], "In34": [10.71, 9.65, 5.24], "In35": [3.25, 1.99, 3.69], "In36": [8.71, 10.1, 7.73], "In37": [10.16, 5.12, -0.29], "In38": [6.27, 1.98, 7.12], "In39": [0.11, 4.35, 3.65], "In40": [3.28, 1.84, 8.97], "In41": [5.28, 0.47, 1.94], "O42": [10.8, 5.76, 1.65], "O43": [1.98, 3.65, 8.28], "O44": [2.46, 2.71, 5.44], "O45": [6.4, 7.57, 1.16], "O46": [0.03, 9.66, 11.04], "O47": [4.36, 3.42, 9.99], "O48": [8.71, 8.06, 8.79], "O49": [2.01, 0.73, 7.52], "O50": [0.33, 6.61, 8.25], "O51": [1.97, 5.71, 3.6], "O52": [1.72, 1.25, 10.27], "O53": [8.78, 3.69, 0.42], "O54": [10.75, 9.52, 7.48], "O55": [9.86, 0.67, 8.89], "O56": [3.73, 7.26, 1.06], "O57": [8.85, 0.79, 0.81], "O58": [7.88, 0.71, 6.55], "O59": [6.47, 7.98, 6.83], "O60": [3.58, 1.78, 1.6], "O61": [7.17, 2.28, 9.05], "O62": [5.83, 5.66, 8.89], "O63": [2.01, 9.12, 9.42], "O64": [6.0, 6.63, 4.13], "O65": [10.35, 10.03, 3.13], "O66": [0.6, 0.63, 1.64], "O67": [1.29, 2.82, 2.88], "O68": [7.2, 10.22, 9.25], "O69": [0.07, 6.41, 10.91], "O70": [4.99, 0.82, 3.92], "O71": [8.54, 7.45, 2.99], "O72": [7.96, 0.91, 3.56], "O73": [4.39, 3.87, 3.46], "O74": [1.46, 9.16, 6.14], "O75": [-1.11, 3.02, 7.43], "O76": [10.92, 0.86, 5.14], "O77": [4.58, 0.19, 9.49], "O78": [11.7, 4.45, 5.03], "O79": [3.84, 8.84, 7.1], "O80": [8.66, 9.43, 5.66], "O81": [3.89, 9.91, 1.58], "O82": [-0.4, 3.61, 10.58], "O83": [6.63, 9.36, 3.66], "O84": [3.76, 8.4, 4.26], "O85": [5.19, 0.07, 6.49], "O86": [10.0, 2.68, 3.29], "O87": [10.95, 7.44, 4.43], "O88": [6.58, 10.27, 0.96], "O89": [7.65, 4.31, 3.07], "O90": [8.5, 6.41, -0.04], "O91": [9.36, 9.09, 0.81], "O92": [2.63, 6.5, 6.2], "O93": [7.21, 3.11, 5.65], "O94": [1.22, 8.18, 2.58], "O95": [2.67, 4.4, 0.62], "O96": [8.54, 6.17, 6.06], "O97": [4.43, 2.69, 7.41], "O98": [2.13, 0.1, 3.97], "O99": [5.13, 8.39, 9.74], "O100": [6.36, 2.08, 1.05], "O101": [3.0, 6.17, 9.16], "O102": [8.54, 4.75, 8.85], "O103": [4.83, 5.14, 6.11], "O104": [6.05, 4.98, 0.72], "Hf105": [6.17, 4.48, 4.5]}}, "gap_in_hse06_ev": 1.91, "gap_in_r2scan_ev": 0.88, "levels": [{"charges": "+1/0", "above_valence_edge_in_hse06_ev": null, "below_conduction_edge_in_hse06_ev": null, "notes_on_hse06": ["Here there is no value, as a carrier is spread over the cell at charge 0."]}, {"charges": "0/−1", "above_valence_edge_in_hse06_ev": null, "below_conduction_edge_in_hse06_ev": null, "notes_on_hse06": ["Here there is no value, as a carrier is spread over the cell at charge 0 and −1."]}], "states_in_hse06": [{"charge": "+1", "unpaired_electrons": 0, "lowest_of_the_charges_tried_at_fermi_levels": "throughout the gap", "formation_energy_in_r2scan_ev": -7.18, "correction_included_in_hse06_ev": 0.24, "bonds_of_the_added_Hf": "O at 1.98, O at 1.98, O at 2.02, O at 2.09, O at 2.18 Å", "unpaired_electrons_tried_in_either_method": [0], "starts": {"HSE06": 1, "r²SCAN": 6}, "largest_force_ev_per_angstrom": 0.027, "relaxed_positions_of_atoms_that_moved_over_0.15_angstrom": {"In16": [2.75, 4.69, 5.29], "O53": [8.7, 3.88, 0.55], "O71": [8.62, 7.17, 3.05], "O73": [4.52, 3.79, 3.45], "O89": [7.45, 4.27, 3.08]}}, {"charge": "0", "unpaired_electrons": 1, "carriers": "some spread over the cell", "bonds_of_the_added_Hf": "O at 1.98, O at 1.98, O at 2.02, O at 2.09, O at 2.18 Å", "atoms_with_most_spin": [{"atom": "In25", "spin": 0.03, "from_the_added_atom_angstrom": 5.9, "bonds": "O at 2.10, O at 2.19, O at 2.23, O at 2.25, O at 2.28 Å"}], "unpaired_electrons_tried_in_either_method": [1], "starts": {"HSE06": 2, "r²SCAN": 7}, "largest_force_ev_per_angstrom": 0.023, "relaxed_positions_of_atoms_that_moved_over_0.15_angstrom": {"In16": [2.75, 4.69, 5.3], "O53": [8.7, 3.87, 0.55], "O71": [8.62, 7.16, 3.05], "O73": [4.52, 3.78, 3.44], "O89": [7.46, 4.27, 3.08]}}, {"charge": "−1", "unpaired_electrons": 0, "carriers": "some spread over the cell", "bonds_of_the_added_Hf": "O at 1.98, O at 1.98, O at 2.01, O at 2.08, O at 2.17 Å", "unpaired_electrons_tried_in_either_method": [0, 2], "starts": {"HSE06": 2, "r²SCAN": 10}, "largest_force_ev_per_angstrom": 0.011, "relaxed_positions_of_atoms_that_moved_over_0.15_angstrom": {"In16": [2.76, 4.68, 5.29], "O53": [8.69, 3.88, 0.56], "O71": [8.62, 7.16, 3.05], "O73": [4.52, 3.78, 3.46], "O89": [7.46, 4.27, 3.08]}}]}